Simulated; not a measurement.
{"series": "Capture at the (+2/+1) level of H_i in 4H-SiC, alone and with a neighbouring defect", "what_changes": "the neighbour", "about": "These values are gathered from the members' own records, and the series may have further members that aren't given here. A pair of members is compared in the methods that have both. The methods disagree on it if two put it in opposite orders, each by more than any stated margin, and it's otherwise too close to tell if one is within that margin. Signs are counted likewise. A percentage is null where the mean size is within the margin. Agreement between methods doesn't show that they're right.", "quantities": [{"quantity": "the level above the valence band, in eV", "methods_and_checks": ["DFT, in supercells of 120 to 224 sites, with the screened hybrid HSE06, r²SCAN with 1/ε∞ of exact exchange (DD-r²SCAN), the middle-range hybrid HISS and plain r²SCAN. Each has its own band edges and its own curves, along the line between the two charges' minima. A small v is a vacancy. HSE06's levels passed their lab check, missing 55 measured ones, mostly in Si, Ge and GaN, by 0.13 eV on average (10% of the gap), while HISS's and r²SCAN's failed it. HSE06's differences within a host missed by 0.14 eV, nearly their own mean size, its only three in oxides were about 0.4 eV too shallow, and no gate oxide or silicon nitride was checked."], "members": [{"member": "Cl_C–H_i", "note": "It lies on the quasi-cubic site of C. Its own record has further notes.", "HSE06": 2.27, "DD-r²SCAN": 2.36, "HISS": 2.64, "r²SCAN": 1.8}, {"member": "V_Si–H_i", "note": "It lies on the quasi-cubic site of Si.", "HSE06": 0.66, "DD-r²SCAN": 0.78, "HISS": 0.59, "r²SCAN": 0.55}], "agreement": {"margin": 0.03, "all methods": {"on_each_member's_sign": {"agree": 2, "disagree": 0}, "on_each_pair's_order": {"agree": 1, "disagree": 0}}, "DD-r²SCAN against HSE06": {"on_each_member's_sign": {"agree": 2, "disagree": 0}, "on_each_pair's_order": {"agree": 1, "disagree": 0}, "mean_difference": 0.105, "mean_absolute_difference_as_percent_of_the_mean_size": 7.2, "mean_absolute_difference_in_changes_between_members_as_percent_of_their_mean_size": 1.9}, "HISS against HSE06": {"on_each_member's_sign": {"agree": 2, "disagree": 0}, "on_each_pair's_order": {"agree": 1, "disagree": 0}, "mean_difference": 0.15, "mean_absolute_difference_as_percent_of_the_mean_size": 15.0, "mean_absolute_difference_in_changes_between_members_as_percent_of_their_mean_size": 27.3}, "r²SCAN against HSE06": {"on_each_member's_sign": {"agree": 2, "disagree": 0}, "on_each_pair's_order": {"agree": 1, "disagree": 0}, "mean_difference": -0.29, "mean_absolute_difference_as_percent_of_the_mean_size": 19.8, "mean_absolute_difference_in_changes_between_members_as_percent_of_their_mean_size": 22.4}}}, {"quantity": "the mean of the two charges' relaxation energies, in eV", "methods_and_checks": ["DFT, in supercells of 120 to 224 sites, with the screened hybrid HSE06, r²SCAN with 1/ε∞ of exact exchange (DD-r²SCAN), the middle-range hybrid HISS and plain r²SCAN. Each has its own band edges and its own curves, along the line between the two charges' minima. A small v is a vacancy. These missed their lab check: 20 in HSE06, mostly in GaN, were too large by 0.17 eV on average (53% of their mean), as an offset and not a factor, though changes within a host were good to 28%."], "members": [{"member": "Cl_C–H_i", "note": "It lies on the quasi-cubic site of C. Its own record has further notes.", "HSE06": 0.52, "DD-r²SCAN": 0.62, "HISS": 0.65, "r²SCAN": 0.52}, {"member": "V_Si–H_i", "note": "It lies on the quasi-cubic site of Si.", "HSE06": 0.49, "DD-r²SCAN": 0.49, "HISS": 0.52, "r²SCAN": 0.44}], "agreement": {"margin": 0.03, "all methods": {"on_each_member's_sign": {"agree": 2, "disagree": 0}, "on_each_pair's_order": {"agree": 0, "disagree": 0, "too_close_to_tell": 1}}, "DD-r²SCAN against HSE06": {"on_each_member's_sign": {"agree": 2, "disagree": 0}, "on_each_pair's_order": {"agree": 0, "disagree": 0, "too_close_to_tell": 1}, "mean_difference": 0.05, "mean_absolute_difference_as_percent_of_the_mean_size": 9.9, "mean_absolute_difference_in_changes_between_members_as_percent_of_their_mean_size": 333.3}, "HISS against HSE06": {"on_each_member's_sign": {"agree": 2, "disagree": 0}, "on_each_pair's_order": {"agree": 0, "disagree": 0, "too_close_to_tell": 1}, "mean_difference": 0.08, "mean_absolute_difference_as_percent_of_the_mean_size": 15.8, "mean_absolute_difference_in_changes_between_members_as_percent_of_their_mean_size": 333.3}, "r²SCAN against HSE06": {"on_each_member's_sign": {"agree": 2, "disagree": 0}, "on_each_pair's_order": {"agree": 0, "disagree": 0, "too_close_to_tell": 1}, "mean_difference": -0.025, "mean_absolute_difference_as_percent_of_the_mean_size": 5.0, "mean_absolute_difference_in_changes_between_members_as_percent_of_their_mean_size": 166.7}}}, {"quantity": "the classical barrier to capturing a hole, in eV, where the level is in the gap and the curves give one under 2.5", "methods_and_checks": ["DFT, in supercells of 120 to 224 sites, with the screened hybrid HSE06, r²SCAN with 1/ε∞ of exact exchange (DD-r²SCAN), the middle-range hybrid HISS and plain r²SCAN. Each has its own band edges and its own curves, along the line between the two charges' minima. A small v is a vacancy. These missed their lab check: half of 16 in HSE06 were 0.12 to 2.3 eV where the measured activation energy is under 0.09, so a high one doesn't show that the real capture is slow."], "members": [{"member": "Cl_C–H_i", "note": "It lies on the quasi-cubic site of C. Its own record has further notes. HSE06's, DD-r²SCAN's and HISS's rest on an extended curve."}, {"member": "V_Si–H_i", "note": "It lies on the quasi-cubic site of Si.", "HSE06": 0.01, "DD-r²SCAN": 0.03, "HISS": 0.0, "r²SCAN": 0.0}]}]}